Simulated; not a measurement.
{"formula": "Bi2TeO6", "space_group": "P2_1/c", "property": "point defect", "of": {"defect": "interstitial H"}, "method": {"name": "DD-RSH-CAM supercell at one k-point, with the atoms held where r²SCAN left them after a search in PBEsol, and corrected for its size", "program": "VASP 6.6.1, with our DFT code for the band gap and the permittivities, and pydefect 0.10.1 for the correction"}, "notes": ["Charges from +1 to −3 were calculated, in a supercell of 72 atoms whose images lie 10.9 Å apart. There, at one mean-value k-point, away from Γ, VASP relaxed 17 defect structures with PBEsol, and then, with r²SCAN, the best at each charge that the defect held. A relaxation stops, often at its first step in the second functional, once it is predicted to gain under 4 meV more in the first or 8 meV in the second, and that gain is counted. One that runs out of steps may have up to 50 meV left. The size correction (after Kumagai and Oba) uses a static permittivity of 11.3 to 17.4 by axis.", "VASP then ran DD-RSH-CAM on six of the defect's structures and on the perfect cell, with the atoms held. Those are the states that were stable in r²SCAN or might become so, and the hybrid hasn't tested any other charge. The valence-band top is the perfect cell's highest level, moved by r²SCAN's step from its k-point to the true top, and the gap of 6.1 eV is DD-RSH-CAM's by our DFT code. These values leave out spin–orbit coupling, which narrows the ground state's gap by 0.40 eV. DD-RSH-CAM's share of exact exchange falls from 100% at short range to 24% at long range, which is the inverse of the crystal's electronic permittivity, and is half way between at 0.4 Å.", "Only its likeliest places were calculated, so a lower one may have been missed. Only the nearest neighbours are listed, so longer bonds may be left out.", "In our tests on nine oxides of Zn, Cd or main-group metals, DD-RSH-CAM's gap was always wider than the measured one, by 0.7 eV on average. So this gap may be too wide, and levels may lie nearer one edge or both than is given.", "The remaining notes are on the crystal's structure and ground state.", "With spin–orbit coupling a gap in r²SCAN is usually too narrow, so it needn't be nearer the real one than the gap without."], "caution": "Some of these results are doubtful; see the notes after them.", "structure": {"cell": {"a": 5.453, "b": 6.813, "c": 9.426, "beta": 123.48}, "sites": [["Bi", "4e", 0.2901, 0.1055, 0.7693], ["Te", "2a", 0, 0, 0], ["O", "4e", 0.1354, 0.0913, 0.2248], ["O", "4e", 0.2648, 0.7799, 0.0977], ["O", "4e", 0.3117, 0.1455, 0.0067]], "relaxed_in": "r²SCAN", "starting_structure": "a calculated one from the Open Quantum Materials Database"}, "values": {"host_band_gap_eV": 6.09, "stable_charges": [1, -1], "further_charges_may_be_stable": true, "transition_levels": [{"charges": "+1/-1", "above_valence_band_eV": 4.12, "below_conduction_band_eV": 1.97}]}, "ground_state": {"method": "r²SCAN", "program": "our DFT code", "energy_above_hull_meV_per_atom": 27, "magnetic_order": "none"}, "notes_on_the_results": {"notes": ["The study in r²SCAN has these doubts. A charge more negative than −1 would be unusual for this defect, and isn't counted. Its last electrons may be trapped on the host's atoms beside it. H is bonded at −1 as it is at +1, so it isn't a hydride there, and the two electrons are on the host. Whether a charge more negative than −1 is stable isn't known, since that turns on an energy that this method can't give. The hybrid ran only on its structures, so a level beside a charge of −3 isn't settled here either.", "As the Fermi level rises through the gap, the defect's charge seems to go from +1 to −1, then −3. (+1/−1) lies 4.12 eV above the valence-band top and 1.97 eV below the conduction-band bottom. It takes more than one electron at once (negative U), and there the charge 0 lies 0.63 eV higher. (−1/−3) isn't settled, and came out 5.62 eV above the valence-band top and 0.47 eV below the conduction-band bottom. It takes more than one electron at once (negative U), and there the charge −2 lies 1.54 eV higher.", "Counting from the valence-band top, the study from r²SCAN's energies, in HSE06's gap of 4.9 eV, has (+1/−1) at 3.16 eV; (−1/−3) at 4.54 eV. That puts (+1/−1) 1.75 eV and (−1/−3) 0.37 eV below HSE06's conduction-band bottom. Not all of that study's levels are settled.", "At a charge of +1, it has 1 O at 0.96 Å. At a charge of −1, it has 1 O at 0.96 Å, and one O atom has moved 1.2 Å towards it. At a charge of −3, it has 2 Bi at 2.02 to 2.10 Å, and one O atom has moved 0.8 Å off its site.", "At a charge of −1, DD-RSH-CAM leaves a force of 1.4 eV/Å, net of any in the perfect cell, on an atom, so that state might gain up to some tenths of an eV by relaxing.", "At a charge of −3 at least one starting structure didn't settle, or rearranged the whole cell, and is left out. In r²SCAN the lowest state at a charge of −1 came from the proton's own structure, and lies 1.21 eV below the best from the other starting structures. From +1 to that state the H stays bonded to O, and one Te–O bond lengthens from 2.09 to 2.92 Å.", "The remaining notes are on the crystal's structure and ground state.", "The crystal's relaxation moved far from the starting structure.", "The crystal lies 27 meV per atom above another structure of this formula, one from our own calculations in space group P2_1/c too but with its atoms arranged differently.", "Another structure of this formula, one from the Materials Project in space group Cmce, lies 19 meV per atom below the crystal.", "Without spin–orbit coupling, a wide gap in r²SCAN of an oxide of Bi is typically within about 10% of the measured edge of absorption."], "on_the_method": {"known_error": "This sort of defect wasn't checked systematically, but donors' levels deeper than 0.1 eV were 0.4 eV from measured ones on average, and anion vacancies' 0.2 eV."}}, "run_times": {"this_property": ["Our DFT code, r²SCAN DFPT permittivity and Born charges with their ground state (18 atoms, 36 k-points, further k-points of its own for the field's response): 15 s on 16 vCPUs (AMD EPYC).", "Our DFT code, RPA@r²SCAN dielectric matrix at one q-point with its ground state (18 atoms, 2 k-points, 1,218 empty bands, 150 eV screening cutoff): 30 s on 16 vCPUs (Intel Xeon).", "Our DFT code, DD-RSH-CAM single point (18 atoms, 24 k-points): 70 s on 16 vCPUs (AMD EPYC).", "Our DFT code, DD-RSH-CAM's screened stand-in single point with band energies (18 atoms, 24 k-points, bands at 3 k-points): 1.8 min on 16 vCPUs (AMD EPYC).", "Our DFT code, r²SCAN single point (18 atoms, 36 k-points): 10 s on 4 vCPUs (AMD EPYC).", "Our DFT code, HSE06 single point with band energies (18 atoms, 24 k-points, bands at 3 k-points): 87 s on 16 vCPUs (AMD EPYC).", "Our DFT code, r²SCAN single point with band energies (18 atoms, 72 k-points, bands at 4 k-points): 21 s on 4 vCPUs (AMD EPYC).", "Our DFT code, r²SCAN DFPT Γ-point phonons, permittivity and Born charges with their ground state (18 atoms, 36 k-points, further k-points of its own for the field's response): 46 s on 16 vCPUs (AMD EPYC).", "pydefect, finite-size charge corrections, 25 runs: 2 to 3 s each on 4 vCPUs, summing to 55 s.", "Its runs, timed or not, include those on the perfect crystal, and the semilocal search for the defect's structures."]}}